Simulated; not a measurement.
{"formula": "C14H15FeNO2", "space_group": "P2_1", "property": "electric field gradients and quadrupole couplings", "method": {"name": "r²SCAN+rVV10", "program": "dft", "known_error": "In our tests on 74 crystals, 83 quadrupole couplings of various elements lay typically 10% from the measured ones, and within 25% four times in five, though small ones can be far off."}, "notes": ["The gradients are for atoms at rest. Vzz is the tensor's principal value of largest size. A coupling is the size of eQVzz/h, for the isotope's tabulated quadrupole moment Q (Stone, IAEA, INDC(NDS)-0833, 2021). A site's number counts its element's sites in the structure's order.", "Our tests had no ²H, and no ¹⁴N in a molecule. Where water or a CH₃, NH₃ or NH₄ group turns, a measured coupling is an average, and can be far smaller.", "The remaining notes are on the crystal's structure and ground state.", "In a crystal of molecules, the gap in r²SCAN+rVV10 was typically 35 to 45% narrower than by G₀W₀ in our tests."], "caution": "Some of these results are doubtful; see the notes after them.", "structure": {"cell": {"a": 5.668, "b": 7.367, "c": 13.7, "beta": 91.76}, "sites": [["N", "2a", 0.0998, -0.0004, 0.0376], ["H", "2a", 0.0541, 0.442, 0.1436], ["H", "2a", -0.0011, 0.0942, 0.4858], ["H", "2a", -0.0032, 0.2872, 0.3184], ["H", "2a", 0.0927, 0.6694, 0.9075], ["H", "2a", 0.1673, 0.2425, 0.6238], ["H", "2a", 0.1891, 0.436, 0.792], ["H", "2a", 0.2128, 0.9791, 0.7963], ["H", "2a", 0.215, 0.1817, 0.9307], ["H", "2a", 0.2689, 0.5951, 0.3941], ["H", "2a", 0.3042, 0.5481, 0.6387], ["H", "2a", 0.4296, 0.943, 0.5122], ["H", "2a", 0.3941, 0.6039, 0.0122], ["H", "2a", 0.4296, 0.2553, 0.2415], ["H", "2a", 0.4353, 0.3872, 0.0696], ["H", "2a", 0.5144, 0.6969, 0.2379], ["Fe", "2a", 0.223, 0.9517, 0.3257], ["C", "2a", 0.0284, 0.2546, 0.6757], ["C", "2a", 0.0414, 0.3571, 0.7638], ["C", "2a", 0.1379, 0.925, 0.8632], ["C", "2a", 0.1476, 0.1139, 0.4396], ["C", "2a", 0.1463, 0.2164, 0.351], ["C", "2a", 0.182, 0.8416, 0.1909], ["C", "2a", 0.2021, 0.6769, 0.3341], ["C", "2a", 0.233, 0.0381, 0.9495], ["C", "2a", 0.2431, 0.9213, 0.0985], ["C", "2a", 0.3334, 0.7307, 0.2521], ["C", "2a", 0.3762, 0.0344, 0.4537], ["C", "2a", 0.3742, 0.2005, 0.3104], ["C", "2a", 0.4891, 0.988, 0.9787], ["C", "2a", 0.4837, 0.5885, 0.6263], ["O", "2a", 0.2043, 0.7408, 0.8693], ["O", "2a", 0.4701, 0.9033, 0.074]], "relaxed_in": "r²SCAN+rVV10", "starting_structure": "a measured one from the Crystallography Open Database"}, "values": {"sites": {"N": {"Vzz_1e21_V_per_m2": -5.84, "asymmetry": 0.64, "Vzz_axis": "at 46° to its shortest bond (to C)", "isotope": "14N", "quadrupole_coupling_size_MHz": 2.89, "highest_NQR_line_MHz": 2.63}, "H1": {"Vzz_1e21_V_per_m2": 2.67, "asymmetry": 0.07, "isotope": "2H", "quadrupole_coupling_size_MHz": 0.185, "highest_NQR_line_MHz": 0.142}, "H2": {"Vzz_1e21_V_per_m2": 3.01, "asymmetry": 0.06, "isotope": "2H", "quadrupole_coupling_size_MHz": 0.208, "highest_NQR_line_MHz": 0.159}, "H3": {"Vzz_1e21_V_per_m2": 2.97, "asymmetry": 0.06, "isotope": "2H", "quadrupole_coupling_size_MHz": 0.205, "highest_NQR_line_MHz": 0.157}, "H4": {"Vzz_1e21_V_per_m2": 3.22, "asymmetry": 0.15, "isotope": "2H", "quadrupole_coupling_size_MHz": 0.222, "highest_NQR_line_MHz": 0.175}, "H5": {"Vzz_1e21_V_per_m2": 2.94, "asymmetry": 0.06, "isotope": "2H", "quadrupole_coupling_size_MHz": 0.203, "highest_NQR_line_MHz": 0.155}, "H6": {"Vzz_1e21_V_per_m2": 2.86, "asymmetry": 0.07, "isotope": "2H", "quadrupole_coupling_size_MHz": 0.197, "highest_NQR_line_MHz": 0.151}, "H7": {"Vzz_1e21_V_per_m2": 2.69, "asymmetry": 0.06, "isotope": "2H", "quadrupole_coupling_size_MHz": 0.186, "highest_NQR_line_MHz": 0.142}, "H8": {"Vzz_1e21_V_per_m2": 2.64, "asymmetry": 0.02, "isotope": "2H", "quadrupole_coupling_size_MHz": 0.183, "highest_NQR_line_MHz": 0.138}, "H9": {"Vzz_1e21_V_per_m2": 2.99, "asymmetry": 0.07, "isotope": "2H", "quadrupole_coupling_size_MHz": 0.207, "highest_NQR_line_MHz": 0.159}, "H10": {"Vzz_1e21_V_per_m2": 2.94, "asymmetry": 0.05, "isotope": "2H", "quadrupole_coupling_size_MHz": 0.203, "highest_NQR_line_MHz": 0.155}, "H11": {"Vzz_1e21_V_per_m2": 2.93, "asymmetry": 0.06, "isotope": "2H", "quadrupole_coupling_size_MHz": 0.202, "highest_NQR_line_MHz": 0.155}, "H12": {"Vzz_1e21_V_per_m2": 2.76, "asymmetry": 0.06, "isotope": "2H", "quadrupole_coupling_size_MHz": 0.191, "highest_NQR_line_MHz": 0.146}, "H13": {"Vzz_1e21_V_per_m2": 2.94, "asymmetry": 0.05, "isotope": "2H", "quadrupole_coupling_size_MHz": 0.203, "highest_NQR_line_MHz": 0.154}, "H14": {"Vzz_1e21_V_per_m2": 2.72, "asymmetry": 0.09, "isotope": "2H", "quadrupole_coupling_size_MHz": 0.188, "highest_NQR_line_MHz": 0.145}, "H15": {"Vzz_1e21_V_per_m2": 2.98, "asymmetry": 0.06, "isotope": "2H", "quadrupole_coupling_size_MHz": 0.206, "highest_NQR_line_MHz": 0.157}, "Fe": {"Vzz_1e21_V_per_m2": 11.3, "asymmetry": 0.11}, "C1": {"Vzz_1e21_V_per_m2": 1.93, "asymmetry": 0.29}, "C2": {"Vzz_1e21_V_per_m2": 2.02, "asymmetry": 0.57}, "C3": {"Vzz_1e21_V_per_m2": 3.19, "asymmetry": 0.23}, "C4": {"Vzz_1e21_V_per_m2": 1.82, "asymmetry": 0.24}, "C5": {"Vzz_1e21_V_per_m2": 1.96, "asymmetry": 0.33}, "C6": {"Vzz_1e21_V_per_m2": 1.27, "asymmetry": 0.39}, "C7": {"Vzz_1e21_V_per_m2": 1.89, "asymmetry": 0.28}, "C8": {"Vzz_1e21_V_per_m2": 2.36, "asymmetry": 0.43}, "C9": {"Vzz_1e21_V_per_m2": -3.43, "asymmetry": 0.32}, "C10": {"Vzz_1e21_V_per_m2": 1.73, "asymmetry": 0.48}, "C11": {"Vzz_1e21_V_per_m2": 1.83, "asymmetry": 0.25}, "C12": {"Vzz_1e21_V_per_m2": 2.08, "asymmetry": 0.3}, "C13": {"Vzz_1e21_V_per_m2": 4.93, "asymmetry": 0.22}, "C14": {"Vzz_1e21_V_per_m2": 2.01, "asymmetry": 0.36}, "O1": {"Vzz_1e21_V_per_m2": 16.2, "asymmetry": 0.94, "isotope": "17O", "quadrupole_coupling_size_MHz": 10.0, "highest_NQR_line_MHz": 2.67}, "O2": {"Vzz_1e21_V_per_m2": 15.9, "asymmetry": 0.7, "isotope": "17O", "quadrupole_coupling_size_MHz": 9.85, "highest_NQR_line_MHz": 2.74}}}, "ground_state": {"method": "r²SCAN+rVV10", "program": "dft", "energy_above_hull_meV_per_atom": 223, "magnetic_order": "none"}, "notes_on_the_results": {"notes": ["By Löwdin's projections, N's p orbital along the axis of Vzz holds 1.53 electrons, and the two across it 1.21 each on average. These counts move charge from anions to cations, so they compare only between sites with like neighbours, and to about 0.03 electron. In our tests such counts followed large changes of a gradient, but not always those of about 10%.", "Where the asymmetry is near 1, Vzz's sign and axis say little."]}, "run_times": {"this_property": ["r²SCAN+rVV10 single point with electric field gradients (66 atoms, 72 k-points): 28 s on 16 vCPUs (AMD EPYC).", "r²SCAN+rVV10 single point (66 atoms, 72 k-points): 34 s on 16 vCPUs (AMD EPYC).", "Together these used 17 vCPU-minutes."]}}